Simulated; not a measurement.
{"formula": "Li4AlCr3O8", "space_group": "P2/m", "property": "magnetic ground state among collinear orders", "method": {"name": "r²SCAN+U (U = 1 eV on Cr)", "program": "dft", "known_error": "On oxides and halides with a U in our tests, it told rightly whether a magnet has a net moment or is an antiferromagnet in 158 of 184, missed measured ordered moments by 0.3 μB on average, and gave an order to 10 of 11 that really have none. Its competing phases and elements may have used any of our builds. Put on one zero, their energies agreed within 0.13 meV per atom in nine of ten, but about one magnetic run in fifty ended in another state."}, "notes": ["The moments are spins alone, and a site's is that within a sphere whose radius is about 0.4 of its atom's shortest bond.", "A label such as Cr1 counts that element's sites, in the structure's order.", "In our tests on oxides, the gap in r²SCAN with a U missed measured ones by 0.5 eV on average, and was about as often too wide as too narrow."], "caution": "Some of these results are doubtful; see the notes after them.", "values": {"magnetic_order": "antiferromagnetic", "kind_of_order_is_decided_in_this_method": true, "net_moment_μB_per_formula_unit": 0.0, "site_moments_μB": {"Cr1": [2.41, -2.41], "Cr2": [2.41, -2.41]}, "list_of_orders": [{"order": "the ground state's order (spins opposed in all of the Cr2–Cr2 pairs at 2.87 Å, all of the Cr1–Cr2 pairs at 2.90 Å, none of the Cr2–Cr2 pairs at 2.92 Å, none of the Cr1–Cr1 pairs at 5.01 Å and all at 5.04 Å)", "energy_meV_per_magnetic_atom": -44}, {"order": "spins opposed in all of the Cr2–Cr2 pairs at 2.87 Å, all of the Cr1–Cr2 pairs at 2.90 Å, none of the Cr2–Cr2 pairs at 2.92 Å, none of the Cr1–Cr1 pairs at 5.01 Å and none at 5.04 Å", "energy_meV_per_magnetic_atom": -44}, {"order": "spins opposed in all of the Cr2–Cr2 pairs at 2.87 Å, half of the Cr1–Cr2 pairs at 2.90 Å, all of the Cr2–Cr2 pairs at 2.92 Å, none of the Cr1–Cr1 pairs at 5.01 Å and none at 5.04 Å", "energy_meV_per_magnetic_atom": -33}, {"order": "parallel spins", "energy_meV_per_magnetic_atom": 0}]}, "structure": {"cell": {"a": 4.974, "b": 5.764, "c": 5.053, "beta": 109.14}, "sites": [["Li", "1a", 0, 0, 0], ["Li", "1b", 0, 0.5, 0], ["Li", "2j", 0.5, 0.2469, 0], ["Al", "1g", 0.5, 0, 0.5], ["Cr", "1h", 0.5, 0.5, 0.5], ["Cr", "2k", 0, 0.2475, 0.5], ["O", "2m", 0.2536, 0, 0.7217], ["O", "2n", 0.2396, 0.5, 0.7287], ["O", "4o", 0.2651, 0.241, 0.2778]], "relaxed_in": "r²SCAN+U (U = 1 eV on Cr)", "starting_structure": "a calculated one from the Materials Project"}, "ground_state": {"method": "r²SCAN+U", "program": "dft", "energy_above_hull_meV_per_atom": 2}, "notes_on_the_results": {"notes": ["By their coarse meshes of k-points, the list's energies can be several meV off.", "Spins are opposed in all of the Cr2–Cr2 pairs at 2.85 Å and in all of the Cr1–Cr2 pairs at 2.88 Å. The spins form alternating (011) layers, 0.9 to 1.8 Å apart.", "This is the lowest state found from 18 collinear starts. The list's distances and energies, per Cr, are from rougher runs with fewer k-points, on the structure relaxed from parallel spins. With the two compared states relaxed and with the full k-points, this state lies 50 meV per Cr below parallel spins. The list leaves out further states, from −33 up."]}}